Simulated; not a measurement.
{"formula": "K2BiSi3O9", "space_group": "R3", "property": "relaxed structure and formation energy", "method": {"name": "r²SCAN", "program": "dft", "known_error": "On oxides and halides in our tests, it missed measured formation enthalpies by 0.07 eV per atom and volumes by 1% on average. Its competing phases and elements may have used any of our builds. Put on one zero, their energies agreed within 0.13 meV per atom in nine of ten, but about one magnetic run in fifty ended in another state."}, "notes": ["A learned potential took the relaxation's first steps, and DFT finished it. No distortion of lower symmetry was looked for, except any that an order of spins or orbitals brings, so the crystal may be unstable against one.", "The values with spin–orbit coupling rest on a further run, with no atom moved. All the others leave it out. In our tests on four compounds of Pb, formation energies lay 0.12 eV per atom below measured enthalpies on average without the coupling, and 0.03 below with it.", "The hull is built from a list of measured and predicted phases of these elements, in the same method. Most of those were relaxed by a learned potential and then loosely by DFT, which in a few left the potential's cell as it was.", "Without spin–orbit coupling, which lowers free atoms of Tl, Pb, Bi and Po, the cohesive energy is too high.", "A label such as K1 counts that element's sites, in the structure's order.", "Our list of phases has no other structure of this formula, so none was compared.", "The gap in r²SCAN is typically 20 to 30% too narrow, by our tests."], "values": {"formation_energy_eV_per_atom": -2.493, "energy_above_hull_meV_per_atom": 0, "cohesive_energy_eV_per_atom": 5.4, "band_gap_eV": 1.12, "gap_is_direct": false, "least_direct_gap_eV": 1.19, "density_g_per_cm3": 3.61, "volume_Å3_per_atom": 15.81, "magnetic_order": "none", "formation_energy_with_spin_orbit_eV_per_atom": -2.458, "band_gap_with_spin_orbit_eV": 1.13, "least_direct_gap_with_spin_orbit_eV": 1.2, "dimensions_of_bonding": 3, "is_polar": true, "nearest_neighbours_Å": {"Si–O": 1.59, "Bi–O": 2.11, "K–O": 2.61}, "neighbours": {"K1": "9 O (3 at 2.90, 3 at 3.09 and 3 at 3.30 Å) [3 more O at 3.94 Å]", "K2": "7 O at 2.61 to 3.43 Å and 2 Si at 3.38 and 3.47 Å [3 more O at 3.73 to 3.79 Å]", "Bi1": "6 O at 2.11 Å [BiO₆ octahedron, angles 88 to 95°]", "Bi2": "6 O at 2.34 Å [BiO₆ octahedron]", "Si1 and Si2": "4 O at 1.59 to 1.65 Å [SiO₄ tetrahedron, angles 104 to 115°]", "O1": "2 Si at 1.64 and 1.65 Å (138° apart) and 2 K at 3.07 and 3.43 Å", "O2": "2 Si at 1.64 Å (127° apart) and 1 K at 2.90 Å", "O3 and O6": "1 Si at 1.59 Å, 1 Bi at 2.34 Å and 2 K (1 at 2.61 to 2.63 and 1 at 2.96 to 3.30 Å)", "O4": "1 Si at 1.64 Å, 1 Bi at 2.11 Å (Si–O–Bi 130°) and 1 K at 2.75 Å", "O5": "1 Si at 1.64 Å, 1 Bi at 2.11 Å (Si–O–Bi 128°) and 2 K at 3.09 Å"}, "shortest_distances_of_other_pairs_Å": {"Si–Si": 2.94, "Bi–Si": 3.38, "K–Bi": 3.86, "K–K": 3.94}, "lowest_mixture_of_other_formulas": [{"formula": "K2Si2O5", "space_group": "P2_1/c", "share_of_atoms": 0.525, "formation_energy_eV_per_atom": -2.738, "structure_is_by_analogy": true}, {"formula": "Bi4Si3O12", "space_group": "I-43d", "share_of_atoms": 0.317, "formation_energy_eV_per_atom": -2.179, "structure_is_from": "the Materials Project"}, {"formula": "K2Si4O9", "space_group": "P6_3/m", "share_of_atoms": 0.125, "formation_energy_eV_per_atom": -2.862, "structure_is_from": "the Materials Project"}, {"formula": "O2", "space_group": "C2/m", "share_of_atoms": 0.033, "formation_energy_eV_per_atom": -0.028, "structure_is_from": "the Materials Project"}], "energy_above_that_mixture_meV_per_atom": -6}, "structure": {"cell": {"a": 10.536, "c": 14.801}, "sites": [["K", "3a", 0, 0, 0], ["K", "9b", 0.0159, 0.2234, 0.5121], ["Bi", "3a", 0, 0, 0.2611], ["Bi", "3a", 0, 0, 0.7295], ["Si", "9b", 0.0107, 0.6208, 0.0099], ["Si", "9b", 0.0105, 0.5419, 0.5132], ["O", "9b", 0.0078, 0.6675, 0.4484], ["O", "9b", 0.0421, 0.6057, 0.617], ["O", "9b", 0.0375, 0.1987, 0.8193], ["O", "9b", 0.0776, 0.8925, 0.3457], ["O", "9b", 0.1813, 0.0607, 0.1753], ["O", "9b", 0.1766, 0.7057, 0.3029]], "relaxed_in": "r²SCAN", "before_relaxation": {"source": "a guess, made by putting other elements into another crystal's structure, and relaxing or resizing it with learned potentials", "space_group": "R3", "cell": {"a": 10.587, "c": 14.836}, "sites": [["K", "3a", 0, 0, 0], ["K", "9b", 0.0273, 0.2299, 0.5163], ["Bi", "3a", 0, 0, 0.2608], ["Bi", "3a", 0, 0, 0.7322], ["Si", "9b", 0.0101, 0.616, 0.0106], ["Si", "9b", 0.0111, 0.5463, 0.5144], ["O", "9b", 0.0129, 0.6734, 0.4491], ["O", "9b", 0.0402, 0.6103, 0.6178], ["O", "9b", 0.0411, 0.1975, 0.823], ["O", "9b", 0.0806, 0.8954, 0.3451], ["O", "9b", 0.182, 0.0671, 0.1746], ["O", "9b", 0.1827, 0.7117, 0.305]]}}, "notes_on_the_results": {"notes": ["Through its 6 O, each Bi shares corners with 6 Si. Through its 4 O, each Si shares corners with 2 Bi and 2 Si (Si–O–Si 127 to 138°). That count leaves out K.", "The formation energy is relative to bcc K, rhombohedral Bi, diamond Si and O₂ molecules.", "The K₂Si₂O₅ in the mixture lies 4 meV per atom below a measured form, which is in space group Cc (COD 2003026).", "No moments survive from a start with parallel spins.", "The band gap is indirect, from the zone-boundary point k = (0, 0.5, 1) to Γ. The least direct gap lies at the zone-boundary point k = (0.5, 0, 0.5). Here k is in the reciprocal axes of the conventional cell."]}, "run_times": {"relaxation_and_ground_state": ["The learned potential PET-MAD, first guess at the structure, which DFT may not use (30 atoms): 13 s on 4 vCPUs (AMD EPYC).", "r²SCAN single point, 2 runs (30 atoms): 11 s (3×3×3 k-mesh, spin-polarised) and 22 s (100 k-points) on 16 vCPUs (Intel Xeon).", "r²SCAN single point (30 atoms, 3×3×3 k-mesh): 30 s on 4 vCPUs (Intel Xeon).", "r²SCAN relaxation (30 atoms, 3×3×3 k-mesh, 9 steps): 20 s on 16 vCPUs (Intel Xeon).", "r²SCAN single point with band energies, 2 runs (30 atoms, 3×3×3 k-mesh): 17 s (bands at 34 k-points) and 23 s (bands at 35 k-points) on 16 vCPUs (Intel Xeon).", "r²SCAN+SOC single point with band energies (30 atoms, 3×3×3 k-mesh, bands at 11 k-points): 33 s on 16 vCPUs (Intel Xeon).", "Together these used 36 vCPU-minutes."]}}